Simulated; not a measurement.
{"title": "HCl breaking the Ge–Ge chain bond of (*Ge)(*GeH)₂Ge(NH₂), on Ge(110), with one H on each top Ge atom", "sort": "cleavage of a chain bond", "process": "chemical etching, by neutral molecules or atoms in a vacuum, with no ions, light or solvent", "equation": "(*Ge)(*GeH)₂Ge(NH₂) + HCl(g) → (*Ge)(*GeH)GeCl(NH₂) + *GeH₂", "notation": "A star marks an atom that is bound to the rest of the solid, a dot a dangling bond, and (g) one molecule or atom in the gas.", "surface": "Ge(110), with one H on each top Ge atom. On the reacting Ge atom, NH₂ took the place of H.", "molecules": ["HCl, hydrogen chloride"], "series": [{"series": "A molecule breaks one of a surface atom's bonds (the proton's relay: none; the surface: Ge(110), with one H on each top Ge atom; the site: 1; the bond: to *GeH (a chain bond); the atom's end groups: (NH₂); the atom's bonds to the solid: 3)", "what_changes": "the etchant", "here": "HCl"}, {"series": "A molecule breaks one of a surface atom's bonds (the etchant: HCl; the proton's relay: none; the surface: Ge(110), with one H on each top Ge atom; the site: 1; the bond: to *GeH (a chain bond); the atom's bonds to the solid: 3)", "what_changes": "the atom's end groups", "here": "(NH₂)"}, {"series": "A molecule breaks one of a surface atom's bonds (the etchant: HCl; the proton's relay: none; the atom's end groups: (NH₂); the atom's bonds to the solid: 3; the kind of bond: one to the solid)", "what_changes": "the surface and its site, and where an atom has unlike bonds the one that breaks", "here": "Ge(110), with one H on each top Ge atom; site 1; (*Ge)(*GeH)₂Ge(NH₂); bond to *GeH (a chain bond)"}], "method": {"slab": "The slab was cut from the bulk crystal, with 5 atomic layers and an H-capped back. The lowest layer and its H are held. For this record DFT relaxed all but the 24 held atoms of the slab's 86 (Ge₆₀NH₂₅), in a periodic cell of 12.00 by 11.31 Å at 90° (1.36 nm²) that is 27.5 Å high. The cell's sides and the held atoms' places were set beforehand, with our DFT code, another plane-wave PAW code.", "dft": "Plane-wave PAW DFT in VASP 6.6.1, with a cutoff of 500 eV, a 2×2 mesh of k-points shifted from Γ by 0.5 and 0.5 of a step, Gaussian smearing of 0.01 eV and a dipole correction. Each gas is one molecule in a box, at the same cutoff. The PAW datasets are VASP's Cl_h, Ge_GW, Ge_d, H_GW and N_GW_new, whose projectors are applied in real space on slabs. Of an element's two, the one with the d shell as valence is for its atoms in the bonds that the search named, those that leave, those bound to N, O or F before the step, and a gas's. Structures were converged on r²SCAN+rVV10's own forces, to 0.045 eV/Å unless a doubt says otherwise, by our optimiser, in which a learned potential only chooses the next point. Each energy is then a single point from a fresh start, with its total moment held at a whole number. Where a closed shell on a slab had orbitals that polarise easily, or a narrow gap, a start with opposed moments was tried too, and a triplet if that won, if the gap was narrow or, in r²SCAN+rVV10, if one atom had filled and empty levels close together. A molecule with a small gap was tried at other total moments. Other methods began from r²SCAN+rVV10's moments, and on a slab kept an open shell's total. The lowest state is given, and that search can miss a lower one. The values in HSE06-D3(BJ), rev-vdW-DF2 and RPBE are such single points on r²SCAN+rVV10's structures, and not those methods' own minima or saddles. RPBE has no dispersion term, so can put a state that dispersion binds, as it does a large adsorbed molecule, far too high. Short launches in RPBE start each run, seed its spins, and print the charges of r²SCAN+rVV10's orbitals, which they then hold still. Their energies and forces, of which VASP can warn, aren't used. HSE06's exact exchange is on VASP's coarser grid (PRECFOCK = Fast), which by an estimate puts about 1% of such cases off by 0.02 to 0.05 eV, or over 10% of a small value.", "search": "Paths were searched with the potential PET-MAD (PET-MAD-S 1.6, learned from r²SCAN without spin), with D3(BJ) added. From 2 choices of reacting atoms it relaxed 131 poses with the bonds half made, tried to climb from 20 of them to saddles, and drove the bonds from 26 other starts, and found 5 paths, repeats included. 2 of the lowest paths were then tried in DFT. The record gives one that runs downhill from the gas if there is one, and otherwise the lowest, preferring those without side reactions. Each saddle has a negative curvature in DFT, and was followed down on both sides. A lower path, or another reaction altogether, may exist. Any barrier between the gas and the path's start wasn't searched for in DFT. Beside those counts, a second search from 37 new starts, with another learned potential, offered DFT no further path. The lowest product was also sought by a second search, from new starts. Adsorbed forms were then sought again, by 226 relaxations on PET-MAD, this time also keeping those in which a proton passes to a base. Some began on the nearby NH₂ groups, which was only tried for hydrogen halides. DFT relaxed 2 of the new forms, which gave the adsorbed complex.", "clusters": "A value “on a cluster” is the slab's in HSE06-D3(BJ), plus the named method's less HSE06-D3(BJ)'s on H16ClGe6N, which is cut from each structure around the reacting atoms, with H on its 10 cut bonds. A gas is its own cluster. Those runs are PySCF's, all-electron and scalar-relativistic (X2C), with density fitting and no counterpoise correction. The functionals are in x2c-TZVPPall with added diffuse functions, and the VV10 and rVV10 terms are evaluated on densities that were converged without them. Whatever the cluster leaves out, such as most of a molecule's binding by dispersion, stays the hybrid's. As a test of the cut, the change from r²SCAN+rVV10 to HSE06-D3(BJ) in the barrier differs by 0.01 eV between cluster and slab, or 0% of that value. In six steps of deposition, ωB97M-V's values on a cluster lay a mean 0.07 eV (6%) from its values on the whole slab in our DFT code, mostly binding more, and 0.19 eV (25%) for one adsorption.", "zero_point_terms": "They are harmonic, from the vibrations of 14 atoms at and around the reacting bonds, with all the others held. DFT's are from central differences of 0.03 Å, which soften the turning of an X–H, so that a free H₂'s or HF's reads up to about 200i cm⁻¹. "}, "known_errors": ["Where 17 saddles from the same search were set against experiments, mostly for small molecules on silicon and metals, r²SCAN+rVV10's energy from the gas was off by 0.38 eV on average (70% of their mean size), and too low in 16. Against seven measured activation energies of eliminations from silanes, halodisilanes and germanes in the gas, r²SCAN+rVV10 with zero-point terms was off by 0.18 eV on average (8%), and missed our mark on the changes between like reactions (0.28 eV off, or about 100% of their mean size). On those molecules ωB97M-V (7%) and CCSD(T) (5%) met our marks. The highest step of one atom's removal didn't predict the measured activation energies of eight whole etches of Si and SiO₂, and missed our mark. Three of those, all by halogens or their atoms, had a stage for which no path to a stable product was found, and the other five were off by 0.8 eV on average (about 80%). These checks, and any counts of repeated searches, are from calculations in our DFT code, another code. The quickest 26 of 28 steps that were searched afresh in both codes had the same sort of outcome, though in one a search found only a part of the path. Their r²SCAN+rVV10 barriers and other energies differed by a mean 0.018 eV (under 2%), and by at most 0.05 eV but for two reaction energies (0.13 and 0.28 eV), whose searches probably found different products. The other 2 weren't compared.", "In a random 44 steps with a whole barrier, a harder search from another seed moved that by a mean 0.04 eV (3%), and lowered no highest saddle by over 0.05 eV, but in two it found only a barrier 0.3 or 0.5 eV (5 or 48%) higher. Of eight with a partial or stray path, it lowered one by 1.05 eV (75% of those barriers' mean). Of 11 with no barrier, it gave a saddle in one. ", "Energies are electronic ones, extrapolated to no smearing, with no zero-point, thermal or entropy terms and no spin–orbit coupling. They hold for this slab and coverage, and the slab's size wasn't varied for this case.", "A lower adsorbed form may still lie nearby. "], "doubts": ["Some of these results are doubtful; see the notes after them."], "reacting_bonds": {"mechanism_searched": "The reacting Ge atom gains Cl, and the Ge atom from which it parts gains H.", "site_and_mechanism": "directly", "bonds_to_form": ["Ge49–Cl87", "Ge55–H88"], "bonds_to_break": ["Cl87–H88", "Ge49–Ge55"]}, "outcome": "One saddle was found on the path.", "values": [{"quantity": "barrier", "definition": "The energy of the saddle less that of the adsorbed complex. The path itself starts 0.47 eV above the latter, and no barrier between those two was calculated.", "eV": {"r²SCAN+rVV10": 2.01, "HSE06-D3(BJ)": 2.11, "rev-vdW-DF2": 1.95, "RPBE": 2.03, "ωB97M-V on a cluster": 2.09}, "agreement": "The slab's 3 methods with dispersion span 0.16 eV, or 8% of r²SCAN+rVV10's value.", "zero_point_term_to_add_eV": {"r²SCAN+rVV10": -0.15}}, {"quantity": "saddle's energy from the gas", "definition": "The energy of the saddle less that of the reactants apart. It's negative where the saddle lies below the gas's level.", "eV": {"r²SCAN+rVV10": 1.34, "HSE06-D3(BJ)": 1.44, "rev-vdW-DF2": 1.27, "RPBE": 1.75, "ωB97M-V on a cluster": 1.53}, "agreement": "The slab's 3 methods with dispersion agree on the sign, and span 0.17 eV, or 13% of r²SCAN+rVV10's value. RPBE, without dispersion, has the same sign as r²SCAN+rVV10.", "zero_point_term_to_add_eV": {"r²SCAN+rVV10": 0.0}}, {"quantity": "reverse barrier", "definition": "The energy of the saddle less that of the path's end.", "eV": {"r²SCAN+rVV10": 0.58, "HSE06-D3(BJ)": 0.66, "rev-vdW-DF2": 0.47, "RPBE": 0.27, "ωB97M-V on a cluster": 0.78}, "agreement": "The slab's 3 methods with dispersion span 0.19 eV, or 33% of r²SCAN+rVV10's value.", "zero_point_term_to_add_eV": {"r²SCAN+rVV10": -0.06}}, {"quantity": "adsorption energy", "definition": "The energy of the adsorbed complex less that of the reactants apart. It's negative where the gas binds, and includes a proton's move to a base. Only places near the reacting sites were searched.", "eV": {"r²SCAN+rVV10": -0.67, "HSE06-D3(BJ)": -0.67, "rev-vdW-DF2": -0.68, "RPBE": -0.29, "ωB97M-V on a cluster": -0.56}, "agreement": "The slab's 3 methods with dispersion agree on the sign, and span 0.01 eV, or 1% of r²SCAN+rVV10's value. RPBE, without dispersion, has the same sign as r²SCAN+rVV10.", "zero_point_term_to_add_eV": {"r²SCAN+rVV10": 0.16}}, {"quantity": "reaction energy", "definition": "The energy of the path's end less that of the reactants apart. It's negative where the step releases energy. The product is the minimum in which this path ends, and may not be the lowest.", "eV": {"r²SCAN+rVV10": 0.75, "HSE06-D3(BJ)": 0.78, "rev-vdW-DF2": 0.8, "RPBE": 1.48, "ωB97M-V on a cluster": 0.75}, "agreement": "The slab's 3 methods with dispersion agree on the sign, and span 0.05 eV, or 7% of r²SCAN+rVV10's value. RPBE, without dispersion, has the same sign as r²SCAN+rVV10.", "zero_point_term_to_add_eV": {"r²SCAN+rVV10": 0.06}}], "rate_constants": {"about": "log₁₀ of rates in s⁻¹ over one saddle at one site, by harmonic transition-state theory. Each takes its method's energies, and r²SCAN+rVV10's quantum vibrations of the atoms that the zero-point terms cover, with those under 50 cm⁻¹ raised to that. The spread is that of the methods with dispersion. It isn't the whole error, since tunnelling, other paths, anharmonic motion and the other atoms' entropy are left out. None is given where a barrier is too low for the theory, or from a molecule that the method binds by under 3kT. They haven't been checked against measurements, and aren't rates of growth or etching.", "tables": [{"of": "From the gas over the saddle. It's for a free site and an ideal gas at 1 Torr, and holds while adsorbed molecules mostly desorb again. None is given where they would mostly fill the site.", "rates": [{"celsius": 25, "log10_per_second": {"r²SCAN+rVV10": -19.8, "HSE06-D3(BJ)": -21.6, "rev-vdW-DF2": -18.8, "RPBE": -26.7, "ωB97M-V on a cluster": -23.1}, "spread_in_decades": 4.3}, {"celsius": 250, "log10_per_second": {"r²SCAN+rVV10": -10.2, "HSE06-D3(BJ)": -11.1, "rev-vdW-DF2": -9.6, "RPBE": -14.1, "ωB97M-V on a cluster": -12.0}, "spread_in_decades": 2.4}, {"celsius": 600, "log10_per_second": {"r²SCAN+rVV10": -4.9, "HSE06-D3(BJ)": -5.5, "rev-vdW-DF2": -4.5, "RPBE": -7.3, "ωB97M-V on a cluster": -6.0}, "spread_in_decades": 1.5}]}, {"of": "From the adsorbed complex over the saddle. The molecule can desorb instead, so this doesn't rank gases by how readily they react.", "rates": [{"celsius": 25, "log10_per_second": {"r²SCAN+rVV10": -18.8, "HSE06-D3(BJ)": -20.4, "rev-vdW-DF2": -17.8, "RPBE": -19.2, "ωB97M-V on a cluster": -20.2}, "spread_in_decades": 2.6}, {"celsius": 250, "log10_per_second": {"r²SCAN+rVV10": -5.1, "HSE06-D3(BJ)": -6.0, "rev-vdW-DF2": -4.5, "RPBE": null, "ωB97M-V on a cluster": -5.9}, "spread_in_decades": 1.5}, {"celsius": 600, "log10_per_second": {"r²SCAN+rVV10": 2.3, "HSE06-D3(BJ)": 1.8, "rev-vdW-DF2": 2.7, "RPBE": null, "ωB97M-V on a cluster": 1.9}, "spread_in_decades": 0.9}]}, {"of": "Backwards from the path's end over the saddle.", "rates": [{"celsius": 25, "log10_per_second": {"r²SCAN+rVV10": 3.8, "HSE06-D3(BJ)": 2.5, "rev-vdW-DF2": 5.7, "RPBE": 9.1, "ωB97M-V on a cluster": 0.5}, "spread_in_decades": 5.2}, {"celsius": 250, "log10_per_second": {"r²SCAN+rVV10": 7.7, "HSE06-D3(BJ)": 7.0, "rev-vdW-DF2": 8.8, "RPBE": 10.8, "ωB97M-V on a cluster": 5.9}, "spread_in_decades": 2.9}, {"celsius": 600, "log10_per_second": {"r²SCAN+rVV10": 9.9, "HSE06-D3(BJ)": 9.4, "rev-vdW-DF2": 10.5, "RPBE": 11.7, "ωB97M-V on a cluster": 8.7}, "spread_in_decades": 1.8}]}]}, "notes": ["In the adsorbed complex a proton is already shared or has passed to a base, and no other bond has changed. That is the lowest state found before the highest saddle.", "A separate search over sites and conformers found no product of this equation alone that lies more than 0.05 eV below this path's."], "states": {"about": "All of these are r²SCAN+rVV10's, unless a key names another method. An atom's number is its place in the cell, and a bonded neighbour is any atom within about 1.3 times the sum of the covalent radii, which at a saddle can be a mere contact. Energies count from the surface before the step, with any arriving gas far away. An imaginary wavenumber is from DFT's curvature along a direction that the optimiser's model gave, so its size is roughly a lower limit. Stiff vibrations are the harmonic ones above 1300 cm⁻¹, of the atoms around the reacting bonds alone. A slab's gap and edges are those of the whole thin slab at its k-points, surface states and underside included, so they aren't the material's own. Those points omit Γ, so they can overstate even the slab's gap, and serve only to compare states. Where a molecule has no bound empty level, its LUMO is a state of its box. The dipole is the whole cell's, and is positive where its positive end is on top. Bader's charges are left out where their basins were doubtful, and on a slab with covalent bonds between like atoms, where their signs can mislead. Hirshfeld's are on another scale, and are usually several times smaller. ", "in_order": [{"state": "the surface before the step", "is": "a minimum", "lengths_Å": {"Ge49–Ge55": 2.43}, "stiff_vibrations_per_cm": [1549, 2048, 2051, 2059, 3452, 3536], "bonded_neighbours_Å": {"Ge49": "N84 1.86, Ge55 2.43, Ge57 2.43, Ge45 2.46", "Ge55": "H78 1.54, Ge49 2.43, Ge53 2.43, Ge38 2.44"}, "hirshfeld_charges_e": {"Ge49": 0.14, "Ge55": 0.06}, "gap_eV": {"r²SCAN+rVV10": 2.12, "HSE06-D3(BJ)": 2.47}, "band_edges_from_the_vacuum_eV": {"r²SCAN+rVV10": {"highest_filled": -5.05, "lowest_empty": -2.93}, "HSE06-D3(BJ)": {"highest_filled": -5.24, "lowest_empty": -2.77}}, "dipole_e_Å": -0.08}, {"state": "the arriving gas", "is": "a molecule of HCl", "lengths_Å": {"Cl87–H88": 1.28}, "stiff_vibrations_per_cm": [2979], "bonded_neighbours_Å": {"Cl87": "H88 1.28", "H88": "Cl87 1.28"}, "hirshfeld_charges_e": {"Cl87": -0.11, "H88": 0.11}, "homo_lumo_gap_eV": {"r²SCAN+rVV10": 7.79, "HSE06-D3(BJ)": 8.3}}, {"state": "the adsorbed complex", "is": "a minimum off the path, the lowest that was found before the step's heavy atoms react, which may lie at another site", "energy_eV": -0.67, "lengths_Å": {"Cl87–H88": 1.79, "H88–N84": 1.11, "Cl87–Ge55": 3.12}, "bonded_neighbours_Å": {"Ge55": "H78 1.53, Ge53 2.43, Ge49 2.44, Ge38 2.49", "N84": "H86 1.02, H85 1.02, H88 1.11, Ge49 1.99", "Cl87": "none", "H88": "N84 1.11"}, "hirshfeld_charges_e": {"Ge55": 0.07, "N84": -0.15, "Cl87": -0.38, "H88": 0.06}, "gap_eV": {"r²SCAN+rVV10": 2.1, "HSE06-D3(BJ)": 2.45}, "dipole_e_Å": -0.6, "other_bonds_since_the_reactants": "N84–H88 formed"}, {"state": "the path's start", "is": "a minimum", "energy_eV": -0.21, "lengths_Å": {"Ge49–Cl87": 4.02, "Ge55–H88": 2.91, "Cl87–H88": 1.29, "Ge49–Ge55": 2.45}, "stiff_vibrations_per_cm": [1554, 1934, 2052, 2061, 2733, 3431, 3527], "bonded_neighbours_Å": {"Ge49": "N84 1.86, Ge57 2.43, Ge45 2.44, Ge55 2.45", "Ge55": "H78 1.56, Ge53 2.43, Ge38 2.44, Ge49 2.45", "Cl87": "H88 1.29", "H88": "Cl87 1.29"}, "hirshfeld_charges_e": {"Ge49": 0.14, "Ge55": 0.04, "Cl87": -0.08, "H88": 0.08}, "gap_eV": {"r²SCAN+rVV10": 2.12, "HSE06-D3(BJ)": 2.47}, "dipole_e_Å": -0.1}, {"state": "the saddle", "is": "a saddle", "energy_eV": 1.34, "lengths_Å": {"Ge49–Cl87": 3.01, "Ge55–H88": 1.64, "Cl87–H88": 2.17, "Ge49–Ge55": 3.08}, "angles_deg": {"H88–Cl87–Ge49": 36, "Ge55–Ge49–Cl87": 70, "Cl87–H88–Ge55": 133, "Ge49–Ge55–H88": 27}, "stiff_vibrations_per_cm": [1519, 1603, 2081, 2089, 2124, 3405, 3539], "bonded_neighbours_Å": {"Ge49": "H88 1.79, N84 1.81, Ge57 2.42, Ge45 2.50", "Ge55": "H78 1.54, H88 1.64, Ge53 2.41, Ge38 2.42", "Cl87": "none", "H88": "Ge55 1.64, Ge49 1.79"}, "hirshfeld_charges_e": {"Ge49": 0.25, "Ge55": 0.13, "Cl87": -0.39, "H88": -0.06}, "gap_eV": {"r²SCAN+rVV10": 1.81, "HSE06-D3(BJ)": 2.2}, "dipole_e_Å": -0.73}, {"state": "the path's end", "is": "a minimum", "energy_eV": 0.75, "lengths_Å": {"Ge49–Cl87": 2.24, "Ge55–H88": 1.54, "Cl87–H88": 2.73, "Ge49–Ge55": 3.47}, "stiff_vibrations_per_cm": [1559, 2043, 2051, 2099, 2102, 3450, 3525], "bonded_neighbours_Å": {"Ge49": "N84 1.86, Cl87 2.24, Ge57 2.45, Ge45 2.51", "Ge55": "H78 1.53, H88 1.54, Ge38 2.39, Ge53 2.41", "Cl87": "Ge49 2.24", "H88": "Ge55 1.54"}, "hirshfeld_charges_e": {"Ge49": 0.24, "Ge55": 0.1, "Cl87": -0.15, "H88": -0.09}, "gap_eV": {"r²SCAN+rVV10": 1.91, "HSE06-D3(BJ)": 2.29}, "dipole_e_Å": -0.1}]}, "structures": {"about": "Positions in Å of the reacting groups and the atoms that hold them, with the vacuum along +z. The minima and saddles are r²SCAN+rVV10's. The slab is periodic in its plane, so two bonded atoms may be printed a cell apart.", "the path's start": "Ge38 4.00 4.25 13.21; Ge45 6.00 0.00 13.23; Ge49 6.03 1.42 15.22; Ge53 2.00 1.43 15.22; Ge55 4.01 2.81 15.18; Ge57 8.02 2.82 15.21; H78 3.96 3.75 16.42; N84 6.17 0.26 16.67; Cl87 5.79 3.18 18.82; H88 5.03 3.48 17.82", "the saddle": "Ge38 4.01 4.27 13.18; Ge45 5.98 0.03 13.27; Ge49 6.28 1.35 15.37; Ge53 1.97 1.37 15.20; Ge55 3.70 3.04 15.25; Ge57 8.13 2.91 15.27; H78 3.38 4.06 16.36; N84 6.28 0.10 16.67; Cl87 5.98 2.94 17.91; H88 5.08 2.53 15.98", "the path's end": "Ge38 3.88 4.36 13.08; Ge45 6.03 -0.05 13.39; Ge49 6.53 1.03 15.60; Ge53 2.04 1.47 15.17; Ge55 3.80 3.11 15.12; Ge57 8.10 2.88 15.29; H78 3.73 4.02 16.35; N84 7.69 -0.17 16.42; Cl87 5.00 1.02 17.24; H88 5.25 2.59 15.03"}, "notes_on_the_results": {"doubts": ["The path's start lies 0.47 eV above the adsorbed complex. No path up to it was converged, so a higher saddle may lie there."]}, "run_times": ["relaxations with the learned potential PET-MAD and D3(BJ) (86 atoms): 100 s on 8 vCPUs (AMD EPYC).", "search for the step's paths with the learned potential PET-MAD and D3(BJ) (88 atoms): 4,092 s on 16 vCPUs (AMD EPYC).", "starts for a second search with the learned potential PET-MAD and D3(BJ) (88 atoms): 246 s on 8 vCPUs (Intel Xeon).", "searches for saddles and their ends with a learned potential, and not DFT (88 atoms): 78 s on one shared H100.", "search for the lowest product with the learned potential PET-MAD and D3(BJ) (88 atoms): 187 s on 16 vCPUs (Intel Xeon).", "first guesses at the step's saddles with the learned potential PET-MAD and D3(BJ) (88 atoms): 189 s on 16 vCPUs (Intel Xeon).", "relaxations with a learned potential, and not DFT (88 atoms): 26 s on one shared H100.", "checks of the proposed structures with the learned potential PET-MAD and D3(BJ) (88 atoms): 21 s on 8 vCPUs (AMD EPYC).", "search for adsorbed complexes with the learned potential PET-MAD and D3(BJ), 2 runs (88 atoms): 425 to 524 s each on 16 vCPUs (AMD EPYC).", "single points of a molecule or a capped cluster in HSE06-D3(BJ), ωB97M-V, r²SCAN+rVV10, in a triple-zeta basis, in PySCF, 5 runs (22 to 24 atoms): 174 to 250 s each on 16 vCPUs (AMD EPYC, Intel Xeon).", "single points of a molecule or a capped cluster in HSE06-D3(BJ), ωB97M-V, r²SCAN+rVV10, in a triple-zeta basis, in PySCF (2 atoms): 6 s on 8 vCPUs (AMD EPYC)."]}